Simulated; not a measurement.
{"material": "amorphous SiO₂/largely crystalline HfO₂ with an oxide layer of 75% Sm and 25% Ti", "family": "dipole layers between amorphous silica and largely crystalline hafnia", "design": {"dopant": "Ti", "codopant": "Sm", "share": 75}, "added_cations_1e14_per_cm2": {"Sm": 5.44, "Ti": 1.81}, "method": "Learned potentials made this structure. NEP89 quenched the two films, and PET-MAD relaxed them, and then, with every mass set to 25 u, melted the middle of the stack at 5000 K, held it at 3200 K for 4.5 ps, cooled it to 1400 K in 9 ps and then to 100 K, and relaxed it. r²SCAN in our DFT code at 500 eV (PAW, Γ point, dipole correction) then relaxed it for up to 12 steps, towards 0.12 eV/Å. Atoms tagged 0 stayed where the potentials put them, and those tagged 2 moved as one body. The undoped stacks' and crystalline oxides' values were calculated beforehand in our DFT code, with the same PAW files. A threshold shift is the vacuum step of a blank, which is the same stack with a layer of HfO₂, less this stack's. The learned potential is poor for open 4f shells, so it melted Y in place of Sm, and only the DFT relaxation tells the two apart. There Sm is trivalent, with its 4f electrons held in the core, so their levels are left out of the gap.", "check_against_measurements": "This method missed its check: for six elements, differences between mean shifts were 0.32 V off, where 0.25 was allowed and predicting no change gives 0.44. That supports a large change's direction, and not its size. The other quantities are unchecked. No measured shift was compared for Sm. Measured with Ti alone, in other stacks: about +0.25 V for 1 nm of its oxide (Maeng et al., Applied Physics Letters 96, 082905, 2010).", "limits": "There is no silicon channel, gate metal or fixed charge, and the layer was put at the interface by hand. The potentials have no explicit long-range electrostatics. PET-MAD's energies favour large dipoles more than r²SCAN's do, so it probably exaggerates differences between layers. The slab's free faces can set its gap. The melt's height is fixed by an assumed volume for each oxide, which the added thickness mostly repeats.", "note": "This is one small glass. Its step scatters from glass to glass by 0.6 to 1.2 V, depending on the layer, so only the mean of many is a prediction. A state's shares are as our DFT code divides it among the atoms, and another division would give other shares.", "caution": "Some of these results are doubtful; see the notes after them.", "zero_of_the_shifts": "The blank only adds HfO₂ to HfO₂, which should shift nothing, yet its vacuum step lies 0.26 ± 0.05 V from that of the stack with no layer, for an unknown cause. So the zero of these shifts is unsure by about that much, and those from the blank were mostly more negative than the measured ones.", "threshold_shift_of_all_cells_V": {"mean": -0.375, "standard_error": 0.073, "cells": 128, "mean_from_the_stack_with_no_layer": -0.11}, "r2SCAN": {"vacuum_step_hafnia_less_silica_eV": -1.017, "slab_gap_eV": 3.2, "highest_filled_state_shares": {"O": 0.95, "Si": 0.03, "Hf": 0.0, "Sm": 0.01, "Ti": 0.0}, "lowest_empty_state_shares": {"O": 0.21, "Si": 0.01, "Hf": 0.02, "Sm": 0.03, "Ti": 0.73}, "threshold_shift_V": -0.4, "largest_force_left_eV_per_angstrom": 0.654, "dopants": {"Sm": {"effective_coordination_number": 5.71, "oxygen_bond_angstrom": 2.333, "share_of_its_oxygens_on_Si": 0.62, "share_of_its_oxygens_on_Hf": 0.41}, "Ti": {"effective_coordination_number": 4.79, "oxygen_bond_angstrom": 1.892, "share_of_its_oxygens_on_Si": 0.4, "share_of_its_oxygens_on_Hf": 0.5}}, "Si_O_Si_bridges": 39, "oxygens_on_one_Si": 18, "O_O_bonds": 0}, "structure_from_the_learned_potentials": {"cell_angstrom": [10.5, 10.5, 29.0], "elements": "O O O O O O Si O O O O O Si Si O O Si O O Si O O Si Si O O O Si O Si Si O O O O O Si O O O Si O O Si Si Si O Si Si Si Si Si O O Si Si O O O O O Si O O Si O O O O O O O Hf O Hf Hf O Hf Hf Hf O Hf O O O O O O O Hf Hf O Hf Hf O O O O Hf O O O Hf O O O O Hf O O O O O Hf O O O Hf Hf Hf O Hf O O O Hf Hf O O O O O O O O O O Hf Hf O O O Hf O O O O Sm Sm O O Sm O O Sm O O O Sm O O Ti Ti O Sm", "tags": "110111010000111101000011111101010110011010100010111110011111100110000001211121212222122121212111212211212112111221112111122221221122122221211122111111111111111111111", "positions_angstrom": [[0.608, 3.474, 12.972], [5.548, 4.646, 16.416], [5.738, 10.232, 6.264], [4.916, 5.366, 13.573], [7.398, 3.004, 15.284], [7.336, 8.49, 12.838], [6.43, 6.566, 7.492], [10.231, 6.361, 11.935], [1.25, 0.537, 7.377], [0.655, 1.933, 5.257], [3.642, 8.702, 6.702], [6.142, 5.999, 9.014], [4.821, 1.776, 11.891], [5.236, 7.027, 9.946], [10.069, 1.325, 9.04], [6.715, 7.255, 15.209], [0.728, 7.141, 7.893], [2.282, 1.887, 9.365], [9.621, 7.134, 5.346], [8.644, 1.46, 8.231], [10.139, 5.967, 7.651], [3.02, 0.403, 5.584], [4.261, 6.595, 12.801], [2.183, 6.623, 14.825], [9.034, 2.005, 12.026], [7.681, 10.4, 11.075], [10.476, 1.267, 14.235], [0.017, 1.959, 12.739], [0.461, 9.756, 5.151], [6.284, 8.365, 14.066], [0.999, 1.764, 8.414], [4.532, 6.383, 11.243], [2.16, 6.698, 7.241], [0.69, 7.291, 9.52], [4.585, 0.806, 13.185], [4.944, 6.432, 6.778], [1.363, 0.512, 5.761], [7.803, 2.104, 9.543], [8.724, 7.998, 10.546], [7.773, 0.113, 8.005], [3.372, 0.675, 9.581], [8.379, 9.39, 5.835], [3.9, 3.065, 11.902], [7.14, 9.61, 6.892], [4.124, 10.233, 6.642], [3.674, 7.267, 7.413], [4.661, 1.042, 10.463], [10.28, 2.947, 6.242], [10.293, 7.566, 10.887], [7.494, 8.794, 11.208], [1.581, 10.019, 11.723], [7.78, 1.528, 11.083], [0.975, 1.044, 11.815], [0.056, 8.493, 7.298], [9.87, 8.713, 5.845], [7.857, 7.401, 16.386], [2.687, 5.231, 15.46], [0.402, 8.951, 11.492], [4.818, 7.982, 13.428], [9.993, 3.524, 15.696], [2.313, 2.586, 15.413], [9.252, 5.818, 6.294], [8.962, 2.128, 6.78], [6.122, 8.285, 10.476], [8.594, 3.01, 16.366], [9.746, 4.379, 5.65], [3.961, 7.389, 9.008], [6.796, 8.162, 7.555], [7.65, 5.815, 6.7], [4.055, 0.388, 8.135], [0.745, 3.134, 7.557], [2.559, 10.016, 10.386], [5.338, 6.654, 22.318], [5.542, 4.152, 19.588], [5.265, 0.493, 18.452], [9.096, 5.647, 18.374], [5.337, 2.77, 23.792], [6.995, 8.34, 19.709], [3.587, 4.066, 23.422], [1.858, 0.441, 18.436], [1.838, 2.77, 23.794], [7.089, 9.317, 23.419], [0.088, 0.287, 22.033], [7.087, 2.816, 21.837], [8.818, 6.108, 16.357], [5.34, 8.022, 23.79], [5.337, 10.462, 23.844], [3.537, 1.899, 18.192], [3.585, 2.815, 21.837], [1.905, 5.733, 18.622], [3.588, 9.316, 23.419], [5.302, 9.5, 19.972], [7.085, 4.066, 23.422], [0.21, 3.088, 19.678], [3.432, 7.069, 18.232], [8.872, 6.919, 20.039], [3.588, 0.288, 22.03], [5.208, 1.664, 20.193], [8.835, 6.652, 22.32], [0.091, 8.066, 21.833], [1.788, 6.949, 20.228], [8.996, 1.657, 19.972], [0.088, 9.314, 23.421], [1.831, 1.682, 20.173], [3.589, 5.538, 22.032], [0.289, 7.18, 18.097], [3.57, 9.812, 18.132], [1.837, 6.652, 22.317], [1.804, 9.477, 19.935], [0.264, 4.612, 18.223], [8.909, 4.257, 19.991], [8.838, 8.021, 23.79], [8.837, 10.463, 23.849], [7.26, 3.088, 19.707], [8.72, 8.747, 16.289], [4.986, 1.245, 16.358], [0.088, 2.814, 21.84], [8.595, 0.335, 18.359], [0.03, 8.412, 19.76], [3.662, 3.138, 19.781], [1.548, 0.139, 16.255], [5.339, 1.403, 22.319], [3.589, 8.065, 21.835], [1.837, 5.212, 23.845], [5.337, 5.212, 23.846], [4.035, 3.107, 16.426], [1.837, 1.402, 22.321], [8.839, 2.771, 23.794], [8.118, 3.87, 17.7], [3.425, 4.41, 18.059], [8.834, 5.212, 23.848], [7.086, 5.538, 22.032], [0.014, 9.876, 18.204], [7.091, 8.067, 21.834], [1.837, 8.02, 23.788], [7.09, 0.29, 22.031], [1.838, 10.461, 23.847], [3.569, 8.412, 19.733], [0.086, 4.066, 23.423], [0.662, 2.06, 17.912], [5.394, 6.975, 20.135], [8.732, 9.437, 19.933], [8.839, 1.403, 22.322], [0.085, 5.538, 22.034], [2.288, 9.684, 13.114], [6.487, 2.049, 11.996], [1.915, 4.259, 20.081], [6.278, 1.295, 14.535], [3.478, 9.973, 14.773], [2.622, 8.029, 15.512], [8.993, 1.422, 16.637], [0.405, 8.602, 16.242], [5.926, 9.683, 14.889], [7.165, 7.082, 17.923], [9.805, 5.261, 13.737], [0.56, 6.765, 14.841], [6.97, 1.679, 18.338], [4.888, 3.109, 14.533], [5.213, 5.825, 18.188], [2.675, 6.442, 13.206], [7.672, 5.067, 13.768], [0.636, 1.89, 15.855], [6.231, 4.576, 14.653], [6.915, 9.722, 18.118], [2.869, 3.888, 13.511]]}, "structure_after_r2SCAN": {"cell_angstrom": [10.5, 10.5, 29.0], "elements": "O O O O O O Si O O O O O Si Si O O Si O O Si O O Si Si O O O Si O Si Si O O O O O Si O O O Si O O Si Si Si O Si Si Si Si Si O O Si Si O O O O O Si O O Si O O O O O O O Hf O Hf Hf O Hf Hf Hf O Hf O O O O O O O Hf Hf O Hf Hf O O O O Hf O O O Hf O O O O Hf O O O O O Hf O O O Hf Hf Hf O Hf O O O Hf Hf O O O O O O O O O O Hf Hf O O O Hf O O O O Sm Sm O O Sm O O Sm O O O Sm O O Ti Ti O Sm", "tags": "110111010000111101000011111101010110011010100010111110011111100110000001211121212222122121212111212211212112111221112111122221221122122221211122111111111111111111111", "positions_angstrom": [[0.624, 3.565, 12.717], [5.962, 4.605, 16.03], [5.738, 10.232, 6.264], [4.814, 5.62, 13.713], [7.868, 3.349, 14.776], [7.523, 8.519, 12.633], [6.43, 6.566, 7.492], [10.263, 6.418, 11.678], [1.25, 0.537, 7.377], [0.655, 1.933, 5.257], [3.642, 8.702, 6.702], [6.142, 5.999, 9.014], [4.913, 1.964, 11.744], [5.268, 7.064, 9.919], [10.069, 1.301, 9.035], [6.869, 7.353, 15.017], [0.728, 7.141, 7.893], [2.291, 1.887, 9.345], [9.621, 7.134, 5.346], [8.644, 1.46, 8.231], [10.139, 5.967, 7.651], [3.02, 0.403, 5.584], [4.318, 6.823, 12.798], [2.049, 7.066, 14.655], [9.027, 1.994, 12.012], [7.618, 10.526, 10.988], [10.678, 1.349, 14.067], [0.083, 2.038, 12.576], [0.461, 9.756, 5.151], [6.495, 8.473, 13.878], [0.999, 1.764, 8.414], [4.645, 6.446, 11.274], [2.16, 6.698, 7.241], [0.812, 7.41, 9.474], [4.799, 0.924, 12.976], [4.944, 6.432, 6.778], [1.363, 0.512, 5.761], [7.835, 2.222, 9.45], [8.845, 8.221, 10.333], [7.773, 0.113, 8.005], [3.428, 0.726, 9.575], [8.379, 9.39, 5.835], [3.91, 3.196, 11.692], [7.14, 9.61, 6.892], [4.124, 10.233, 6.642], [3.674, 7.267, 7.413], [4.756, 1.209, 10.332], [10.28, 2.947, 6.242], [10.365, 7.705, 10.774], [7.563, 8.895, 11.023], [1.644, 10.126, 11.725], [7.812, 1.644, 10.968], [0.958, 1.113, 11.59], [0.056, 8.493, 7.298], [9.87, 8.713, 5.845], [8.207, 7.574, 15.974], [2.338, 5.781, 15.563], [0.501, 9.01, 11.511], [4.961, 8.218, 13.296], [10.336, 3.774, 15.404], [2.66, 3.025, 15.089], [9.252, 5.818, 6.294], [8.962, 2.128, 6.78], [6.183, 8.339, 10.357], [8.899, 3.25, 16.01], [9.746, 4.379, 5.65], [3.961, 7.389, 9.008], [6.796, 8.162, 7.555], [7.65, 5.815, 6.7], [4.055, 0.388, 8.135], [0.745, 3.134, 7.557], [2.727, 10.063, 10.486], [5.733, 6.895, 21.853], [5.882, 4.389, 19.172], [5.662, 0.685, 18.076], [9.462, 5.898, 17.983], [5.732, 3.011, 23.327], [7.4, 8.579, 19.299], [3.982, 4.307, 22.957], [2.23, 0.649, 18.024], [2.233, 3.012, 23.329], [7.484, 9.558, 22.954], [0.483, 0.528, 21.568], [7.482, 3.057, 21.372], [9.078, 6.226, 15.858], [5.735, 8.263, 23.324], [5.732, 10.704, 23.379], [3.931, 2.084, 17.769], [3.98, 3.056, 21.372], [2.248, 5.955, 17.912], [3.982, 9.558, 22.954], [5.657, 9.708, 19.529], [7.48, 4.307, 22.957], [0.592, 3.386, 19.283], [3.831, 7.296, 17.717], [9.227, 7.156, 19.655], [3.982, 0.529, 21.565], [5.589, 1.899, 19.758], [9.23, 6.894, 21.855], [0.486, 8.308, 21.368], [2.187, 7.185, 19.677], [9.368, 1.91, 19.57], [0.483, 9.555, 22.956], [2.212, 1.925, 19.714], [3.984, 5.78, 21.568], [0.517, 7.312, 17.68], [3.949, 10.024, 17.636], [2.232, 6.893, 21.852], [2.177, 9.704, 19.46], [0.582, 4.796, 17.801], [9.27, 4.506, 19.586], [9.233, 8.262, 23.326], [9.232, 10.704, 23.384], [7.624, 3.33, 19.274], [8.898, 8.956, 15.672], [5.415, 1.395, 15.952], [0.483, 3.055, 21.375], [8.989, 0.58, 18.021], [0.433, 8.596, 19.245], [4.024, 3.396, 19.323], [2.015, 0.637, 15.898], [5.734, 1.644, 21.854], [3.984, 8.307, 21.37], [2.232, 5.453, 23.38], [5.732, 5.453, 23.381], [4.474, 3.206, 16.022], [2.232, 1.644, 21.856], [9.234, 3.013, 23.329], [8.409, 4.098, 17.319], [3.812, 4.583, 17.517], [9.229, 5.453, 23.383], [7.481, 5.78, 21.567], [0.368, 10.116, 17.674], [7.486, 8.308, 21.369], [2.232, 8.262, 23.323], [7.485, 0.532, 21.566], [2.233, 10.703, 23.382], [3.918, 8.581, 19.245], [0.481, 4.307, 22.958], [0.988, 2.304, 17.513], [5.785, 7.208, 19.68], [9.153, 9.673, 19.522], [9.234, 1.645, 21.858], [0.48, 5.78, 21.569], [2.191, 9.978, 13.225], [6.558, 2.307, 11.792], [2.317, 4.516, 19.539], [6.803, 1.434, 14.102], [3.874, 10.214, 14.743], [2.602, 8.422, 15.315], [9.273, 1.662, 16.245], [0.51, 9.511, 15.14], [6.291, 9.838, 14.656], [7.672, 7.343, 17.551], [9.757, 5.466, 13.577], [0.517, 7.329, 14.314], [7.334, 1.895, 17.941], [5.273, 3.22, 14.073], [5.648, 6.065, 17.664], [2.715, 6.749, 13.116], [7.594, 5.406, 13.147], [1.018, 2.282, 15.618], [6.416, 4.712, 14.228], [7.337, 9.952, 17.724], [2.83, 4.228, 13.179]]}, "notes_on_the_results": {"known_limit": "Where our DFT code holds a lanthanide's 4f shell in the core, it uses pslibrary's PAW files with an added f projector. That projector was set by agreement with VASP, so a repeat in VASP isn't wholly independent. "}, "run_times": ["melt and quench of 2 cells with the learned potential PET-MAD, 64 runs (165 atoms): 2,816 to 5,030 s each on 4 vCPUs (AMD EPYC, Intel Xeon).", "r²SCAN relaxation in our DFT code, 128 runs (165 atoms): 167 to 1,316 s each on 16 vCPUs (AMD EPYC, Intel Xeon).", "HSE06 single point in our DFT code, 4 runs (165 atoms): 504 to 948 s each on 16 vCPUs (AMD EPYC, Intel Xeon)."]}